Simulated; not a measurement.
{"formula": "Bi2Fe2Ga2O9", "space_group": "Pbam", "property": "dielectric response", "method": {"name": "r²SCAN+U (U = 2.5 eV on Fe) finite displacements for the vibrations and the Born charges, by forces and Berry phases, and HSE06 perturbation theory for the electronic permittivity, at 0 K, in its magnetic order", "program": "dft", "known_error": "In our tests of this method on magnetic insulators in which HSE06 gave a value, most of them with a U, the electronic permittivity was typically 5% from the measured one (12 crystals, whose mean errors reached 10%), and the static one typically 7% (15, many measured at room temperature, whose mean errors reached 21%)."}, "notes": ["Perturbation theory here doesn't take r²SCAN with spin, so the electronic permittivity is HSE06's, on the same structure.", "The indices and the reflectance, at normal incidence, hold well below the gap and above the vibrations, and the polarisability is by Clausius and Mossotti's relation. A single permittivity is a mean over directions, and the single index and the reflectance follow from the mean electronic permittivity. The principal indices are listed lowest first, and the birefringence is their spread.", "Tensors have x along a and y in the plane of a and b, and a Born tensor is that of the atom at its site's listed position, with a row for each direction of the field. An element's sites are numbered in the structure's order.", "The listed frequencies are harmonic, at Γ and transverse, with each degenerate set given once, and a negative one is imaginary. Stability away from Γ wasn't calculated.", "The values leave out spin–orbit coupling.", "The remaining notes are on the crystal's structure and ground state.", "In our tests on oxides, the gap in r²SCAN with a U missed measured ones by 0.5 eV on average, and was about as often too wide as too narrow.", "r²SCAN+U can choose the wrong magnetic order, or give one to a crystal that really has none."], "caution": "The crystal's structure or ground state is in some doubt; see the notes after the results.", "structure": {"cell": {"a": 8.045, "b": 8.4, "c": 5.966}, "sites": [["Bi", "4g", 0.1801, 0.3235, 0], ["Fe", "4e", 0, 0, 0.2591], ["Ga", "4h", 0.1469, 0.6617, 0.5], ["O", "2d", 0, 0.5, 0.5], ["O", "4g", 0.1522, 0.0654, 0], ["O", "4h", 0.1357, 0.0938, 0.5], ["O", "8i", 0.1281, 0.7891, 0.2441]], "relaxed_in": "r²SCAN+U (U = 2.5 eV on Fe)", "starting_structure": "a calculated one from the Open Quantum Materials Database"}, "values": {"static_permittivity": null, "electronic_permittivity": 4.49, "ionic_permittivity": null, "refractive_index": 2.12, "principal_refractive_indices": [2.107, 2.112, 2.14], "birefringence": 0.033, "reflectance_below_the_gap": 0.129, "electronic_polarisability_Å3_per_formula_unit": 25.9, "static_permittivity_tensor": null, "electronic_permittivity_tensor": [[4.44, 0, 0], [0, 4.58, 0], [0, 0, 4.46]], "born_charges_e": [{"site": "Bi", "mean": 4.0, "tensor": [[4.07, 1.25, 0], [1.35, 4.64, 0], [0, 0, 3.28]]}, {"site": "Fe", "mean": 3.58, "tensor": [[3.16, -0.44, 0], [-0.2, 3.25, 0], [0, 0, 4.32]]}, {"site": "Ga", "mean": 3.2, "tensor": [[3.15, 0.06, 0], [-0.13, 3.23, 0], [0, 0, 3.21]]}, {"site": "O1", "mean": -2.24, "tensor": [[-2.38, -0.93, 0], [-0.77, -2.53, 0], [0, 0, -1.81]]}, {"site": "O2", "mean": -2.69, "tensor": [[-2.0, -0.39, 0], [0.3, -3.86, 0], [0, 0, -2.2]]}, {"site": "O3", "mean": -2.33, "tensor": [[-2.59, -0.6, 0], [-0.69, -1.65, 0], [0, 0, -2.74]]}, {"site": "O4", "mean": -2.32, "tensor": [[-2.29, 0.27, 0.41], [0.46, -2.18, 0.38], [0.67, 0.42, -2.48]]}], "infrared_active_frequencies_cm-1": [64, 69, 83, 98, 113, 118, 128, 136, 153, 165, 193, 194, 211, 239, 284, 285, 305, 309, 337, 347, 352, 370, 371, 406, 440, 475, 535, 535, 546, 602, 639, 659, 679, 683, 863, 867], "permittivity_that_each_adds": null, "other_optical_frequencies_cm-1": [-33, 62, 63, 88, 93, 95, 108, 118, 130, 136, 156, 172, 180, 181, 197, 202, 214, 215, 219, 231, 266, 292, 296, 297, 301, 310, 327, 338, 347, 358, 365, 376, 379, 381, 399, 434, 441, 446, 458, 487, 534, 542, 548, 553, 593, 603, 614, 671, 689, 748, 758], "highest_polar_longitudinal_frequency_cm-1": 880}, "ground_state": {"method": "r²SCAN+U", "program": "dft", "energy_above_hull_meV_per_atom": 8, "magnetic_order": "antiferromagnetic"}, "notes_on_the_results": {"notes": ["The static permittivity is too unsure to count as a result. A vibration at Γ is imaginary, at 33i cm⁻¹, so in r²SCAN+U the crystal would distort, unless zero-point motion or heat holds it. The ions' response holds only at a minimum. Moving the atoms along the vibration at 33i cm⁻¹ would lower the space group to P2_12_12. As calculated, the static permittivity would be 14.2 along a, 21.6 along b and 25.4 along c, with a mean of 20.4.", "The lowest optical vibration's kinetic energy is 52% O and 38% Bi, and the highest one's 94% O.", "By site, the lowest vibration's kinetic energy is 47% O1 and 38% Bi.", "The structure's symmetry forbids piezoelectricity.", "For comparison, the crystal was relaxed again and calculated wholly in PBEsol, with a U of 3.5 eV on Fe. Its volume there is 0.5% smaller. Its gap on the k-mesh is then 1.48 eV. That gives a mean electronic permittivity of 5.56 and no firm static one, with the lowest vibration at 75i cm⁻¹. That relaxation, and any run in PBEsol with phonons or Berry phases, count in this record's times, but not in its values.", "The remaining notes are on the crystal's structure and ground state.", "In rougher runs, whose k-points may differ, another magnetic order lies only 2.8 meV per Fe above the one that is given, and has a gap in r²SCAN+U that is about 0.4 eV wider."]}, "run_times": {"this_property": ["r²SCAN+U finite-difference Γ-point phonons with their ground state (30 atoms, 48 k-points, spin-polarised): 21 min on 16 vCPUs (AMD EPYC).", "r²SCAN+U single point with Berry-phase polarisation, 28 runs (30 atoms, 80 k-points, spin-polarised): 34 to 90 s each on 16 vCPUs (AMD EPYC), summing to 27 min.", "HSE06 single point (30 atoms, 3×3×3 k-mesh, spin-polarised): 79 s on 16 vCPUs (AMD EPYC).", "HSE06 DFPT permittivity and Born charges with their ground state (30 atoms, 3×3×3 k-mesh, further k-points of its own for the field's response, spin-polarised): 15 min on 32 vCPUs (AMD EPYC).", "PBEsol+U single point (30 atoms, 24 k-points, spin-polarised): 27 s on 4 vCPUs (AMD EPYC).", "PBEsol+U single point (30 atoms, 120 k-points, spin-polarised): 30 s on 16 vCPUs (AMD EPYC).", "PBEsol+U relaxation (30 atoms, 24 k-points, spin-polarised, 6 steps): 28 s on 16 vCPUs (AMD EPYC).", "PBEsol+U single point with band energies, 2 runs (30 atoms, 120 k-points, spin-polarised): 28 s (bands at 25 k-points) and 54 s (bands at 70 k-points) on 16 vCPUs (AMD EPYC).", "PBEsol+U DFPT Γ-point phonons, permittivity and Born charges with their ground state (30 atoms, 72 k-points, further k-points of its own for the field's response, spin-polarised): 7.8 min on 16 vCPUs (AMD EPYC).", "Together these used 24 vCPU-hours."]}}